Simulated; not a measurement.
{"formula": "NaNpSe2", "space_group": "R-3m", "property": "effective masses", "method": {"name": "r²SCAN+rVV10 without spin–orbit coupling or phonons, as the bare bands' conductivity masses, averaged over each edge's carriers at 300 K", "program": "The DFT code and BoltzTraP2 26.3.1", "known_error": "We have no test on magnets or on f bands, whose masses depend strongly on the functional."}, "notes": ["A carrier's mass is the harmonic mean over directions.", "The distance to the next band is the least at one k-point, among the states within 0.1 eV of the edge.", "The masses are averaged over magnetic domains.", "A density-of-states mass is that of one band with both spins which would hold as many carriers.", "The moments are held in their order, which a real crystal may have lost at 300 K. Another order, even of nearly the same energy, can halve or double a heavy mass.", "In reality an actinide's 5f bands are much changed by spin–orbit coupling and by correlation, which are left out, so the figures for any edge that is made of them are only a rough guide.", "Coordinates of k are in the reciprocal axes of the conventional cell.", "The remaining notes are on the crystal's structure and ground state.", "A partly filled 5f shell has several states in r²SCAN, and a calculation can end in one that is up to 0.1 eV per atom above the lowest, with another gap and another ranking of the magnetic orders.", "The ground state's moments on neptunium are the spins alone, without the orbital moments that spin–orbit coupling brings. The real moments on neptunium, and their order, may be quite different, or they may vanish.", "r²SCAN puts the filled 5f levels of neptunium too high and the empty ones too low, so the real gap may be much wider than r²SCAN's.", "The ground state's two gaps alone don't show whether spin–orbit coupling has inverted the bands.", "With spin–orbit coupling a gap in r²SCAN+rVV10 is usually too narrow, unless the bands are inverted, so it needn't be nearer the real one than the gap without.", "r²SCAN+rVV10 can choose the wrong magnetic order, or give one to a crystal that really has none."], "caution": "Some of these results are doubtful; see the notes after them.", "structure": {"cell": {"a": 4.235, "c": 20.599}, "sites": [["Na", "3a", 0, 0, 0], ["Np", "3b", 0, 0, 0.5], ["Se", "6c", 0, 0, 0.2464]], "relaxed_in": "r²SCAN+rVV10", "starting_structure": "a calculated one from the Alexandria database"}, "values": {"electron_mass_mₑ": 0.4, "electron_masses_by_direction_mₑ": {"in the ab plane": 0.34, "along c": 0.64}, "electron_density_of_states_mass_mₑ": 0.76, "effective_density_of_conduction_states_at_300_K_per_cm3": 1.6e+19, "conduction_bottom_at": "zone-boundary point k = (0, 0.5, 1)", "distance_to_the_next_conduction_band_of_its_spin_eV": 0.56, "distance_to_the_conduction_bottom_of_the_other_spin_eV": 0.58, "hole_mass_mₑ": 1.1, "hole_masses_by_direction_mₑ": {"in the ab plane": 0.88, "along c": 2.0}, "hole_density_of_states_mass_mₑ": 0.79, "effective_density_of_valence_states_at_300_K_per_cm3": 1.8e+19, "valence_top_at": "Γ", "distance_to_the_next_valence_band_of_its_spin_eV": 0.2, "distance_to_the_valence_top_of_the_other_spin_eV": 1.85}, "ground_state": {"method": "r²SCAN+rVV10", "program": "dft", "energy_above_hull_meV_per_atom": 0, "magnetic_order": "ferromagnetic", "kind_of_order_is_decided_in_this_method": false}, "notes_on_the_results": {"notes": ["Spin–orbit coupling, which is left out, takes much of r²SCAN+rVV10's gap, so the real masses may be far from these, and even several times lighter.", "The gap of these bands, 0.55 eV, is well under HSE06's, 1.21, so their edges may be other states than the real ones, or have other shapes.", "The remaining notes are on the crystal's structure and ground state.", "One compound that might be among its lowest competing phases, Np₂Se₃ (from the Materials Project, space group I-42d, with 40 atoms in its primitive cell), went uncalculated, so the energy above the hull may be too low.", "The magnetic order is undecided, since the lowest states are too close to rank with confidence."]}, "run_times": {"this_property": ["r²SCAN+rVV10 single point with band energies, 5 runs (4 atoms, 375 k-points, spin-polarised): from 26 s (bands at 306 k-points) to 89 s (bands at 141 k-points) on 16 vCPUs, summing to 4.9 min.", "BoltzTraP2, band interpolation and Boltzmann transport (4 atoms, 3 bands, 674 irreducible k-points): 9 s on 4 vCPUs (AMD EPYC).", "Together these used 80 vCPU-minutes."]}}